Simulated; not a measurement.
{"formula": "CaSnO3", "space_group": "Pnma", "property": "core-level shift in X-ray photoemission", "of": {"line": "Ca 2p", "reference": "calcium, in space group 225"}, "method": {"name": "r²SCAN without spin–orbit coupling, with a core electron taken out of one atom in a supercell of 80 atoms, and the valence electrons relaxed (ΔSCF). Our own script subtracts the reference crystal's result", "program": "VASP 6.6.1, with our DFT code and pydefect 0.10.1 for a charged supercell's images", "known_error": "In our tests on 16 lines of oxides with a gap, 11 shifts were 0.4 to 1.5 eV above the measured ones, by 1.1 on average, and the others, which were Ti's and those of the narrow-gap Bi₂O₂Se, were up to 0.8 below them."}, "notes": ["The hole leaves the supercell charged. The screening part includes a correction of +0.53 eV for its periodic images, with the electrons' permittivity of 3.9 to 4.0 that our DFT code gives in r²SCAN.", "Counted from the valence band's top, as the known error's measurements of such crystals are too, a shift tells as much of that top as of the atom's charge. Counted from the Fermi level, as most spectra are, the line would lie higher by up to that top's real distance from the conduction band. The top is r²SCAN's, whose error differs between kinds of state, so a small shift between two crystals with unlike tops may be the functional's.", "A positive shift is a higher binding energy than the reference's. The initial-state part is from the level's depth in the ground state, and the screening part is positive where the hole is screened less well than in the reference. Satellites, vibrations and surfaces are left out.", "The level's depth is from the crystal's own cell, and the screening part from two runs of the supercell with the same settings, with the hole and without. There the hole's atom is a species of its own, and the others may have softer PAW files.", "The reference was calculated at its measured structure.", "The remaining notes are on the crystal's structure and ground state.", "The gap in r²SCAN is typically 20 to 30% too narrow, by our tests."], "structure": {"cell": {"a": 5.684, "b": 7.894, "c": 5.513}, "sites": [["Ca", "4c", 0.0533, 0.25, 0.4859], ["Sn", "4a", 0, 0, 0], ["O", "4c", 0.4614, 0.25, 0.6036], ["O", "8d", 0.2013, 0.5543, 0.6979]], "relaxed_in": "r²SCAN", "starting_structure": "a measured one from the Crystallography Open Database"}, "values": {"binding_energy_from_the_valence_band_top_eV": 343.71, "binding_energy_shift_eV": -2.49, "initial_state_part_eV": -5.09, "screening_part_eV": 2.6, "counted_from": "the valence band's top", "reference_counted_from": "the Fermi level"}, "ground_state": {"method": "r²SCAN", "program": "our DFT code", "energy_above_hull_meV_per_atom": 0, "magnetic_order": "none"}, "run_times": {"this_property": ["Our DFT code, r²SCAN DFPT permittivity and Born charges with their ground state (20 atoms, 36 k-points, further k-points of its own for the field's response): 19 s on 16 vCPUs (AMD EPYC).", "pydefect, image-charge correction: 1 s on 4 vCPUs (Intel Xeon).", "Its runs, timed or not, include those on its reference."]}}